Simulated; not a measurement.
{"formula": "GeSbS", "space_group": "C2/m", "property": "optical response and colour of a metal", "method": {"name": "r²SCAN+rVV10", "program": "dft", "known_error": "In our tests on 21 metals, its reflectance near 633 nm missed the measured one by 4 percentage points in the median, but by 19 to 28 in copper, TiN and AuAl₂, and in an earlier test by 38 in VN."}, "notes": ["The spectrum is that of independent particles, without local fields or spin–orbit coupling. The free electrons' damping isn't calculated, but taken as 0.1 eV. The transitions between bands are smeared by 0.1 eV, and their lifetimes, which would smooth peaks and dips, are left out.", "A reflectance is a flat surface's at normal incidence, and the colour is that of its mirror reflection in daylight. They and ε are means over polarisations. The film is free-standing and has that mean ε, and the sunlight is AM1.5G. The sphere is far smaller than the wavelength, and a value for a range is a mean over photon energy.", "Local fields would change ε most for light polarised perpendicular to its chains.", "The lowest plasmon is taken as the first energy at which ε₁ rises through zero with an ε₂ under 2, or under 5 if that zero is sharp. The strongest peak of energy loss can lie far higher. Over 8 eV ε₁ often grazes zero, so the plasmon can be many eV wide, and another zero could have counted. Its energy hasn't been tested against measurement."], "values": {"unscreened_plasma_energy_of_free_electrons_eV": 3.7, "least_unscreened_plasma_energy_over_polarisations_eV": 1.05, "polarisation_of_plasmon_and_onset": "in the direction in which the crystal conducts best", "lowest_plasmon_eV": 17.04, "interband_onset_eV": null, "reflectance_percent": {"450 nm": 34, "550 nm": 35, "633 nm": 46, "650 nm": 48}, "permittivity_at_633_nm": {"ε1": 8.4, "ε2": 5.1}, "interband_ε2": {"0.5 eV": 12, "0.75 eV": 5.1, "1 eV": 3.6, "1.25 eV": 3.5, "1.5 eV": 3.5, "2 eV": 5.1, "3 eV": 8.5, "5 eV": 12}, "colour_CIELAB": {"L*": 67, "a*": 8, "b*": 5, "C*": 10}, "sunlight_absorbed_by_an_opaque_piece_percent": 56, "daylight_through_a_10_nm_film_percent": 47, "width_of_hyperbolic_range_eV": 1.73, "absorption_of_a_small_sphere_in_water_um2_per_um3": {"400 to 700 nm": 17, "700 to 1350 nm": 3.5}, "mean_interband_ε2_from_800_to_2500_nm": 4.8}, "structure": {"cell": {"a": 14.663, "b": 3.292, "c": 7.068, "beta": 114.19}, "sites": [["Ge", "4i", 0.0715, 0, 0.3631], ["Sb", "4i", 0.1288, 0, 0.7751], ["S", "4i", 0.3646, 0, 0.7583]], "relaxed_in": "r²SCAN+rVV10", "starting_structure": "a calculated one from the Alexandria database"}, "ground_state": {"method": "r²SCAN+rVV10", "program": "dft", "energy_above_hull_meV_per_atom": 68, "magnetic_order": "none"}, "notes_on_the_results": {"notes": ["The free electrons' plasma energy is 3.70 eV (6.0 along b, 1.9 at 56° from a and 1.0 at 32° from c). The plasmon is given for light polarised in the direction in which the crystal conducts best. That polarisation's ε₁ first rises through zero at 2.29 eV, but with an ε₂ of 2.3 that is too damped to count as a plasmon. With such a loss a zero counts only if its width is under a fifth of its energy, and this one's width is 0.52 eV. The lowest zero that is sharp, or has little loss, is the plasmon at 17.04 eV.", "Up to 8 eV, the mean ε₂ of the transitions between bands has a local peak of 12 at 4.9 eV. For light polarised in the direction in which the crystal conducts best, the ε₂ of the transitions between bands is already over 1 at 0.3 eV, the lowest energy that is looked at, so no onset is given. A clear window, in which it stays under 1 just above the plasmon, is looked for only where the plasmon lies under 5 eV.", "At 633 nm, by axis, ε is −3.7 + 2.5i along b, 13 + 9.7i at 50° from c and 16 + 3.1i at 25° from a. Depending on the polarisation, the reflectance runs from 36 to 63%, a contrast of 27 points.", "Between 0.5 and 5 eV, a small sphere of it in water absorbs with its most prominent peak at 1.99 eV, where its cross-section for each volume is 31 μm² per μm³ and ε is −3.3 + 2.5i for the polarisation that absorbs most. By 5 eV that cross-section has risen further, to 39. The sphere's plasmon needs ε₁ near −3.5 and a small ε₂.", "From 0.33 eV to 2.06 eV the crystal is hyperbolic: ε₁ is negative for one polarisation and positive for another, and in both larger in size than ε₂. The loss matters least at 0.84 eV, where ε is −49 + 15i along b and 10 + 1.3i at 33° from a. Its lower end is set by the positive ε₁, and just beyond it ε is 4.3 + 4.7i at 29° from c. Its upper end is set by the negative ε₁, and just beyond it ε is −2.4 + 2.4i along b."]}, "run_times": {"this_property": ["r²SCAN+rVV10 single point with independent-particle optics (6 atoms, 400 k-points, 44 empty bands): 14 min on 4 vCPUs (AMD EPYC)."]}}